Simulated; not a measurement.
{"formula": "MgFeAs", "space_group": "P4/nmm", "property": "magnetic ground state among collinear orders", "method": {"name": "r²SCAN", "program": "dft", "known_error": "On metals of V to Ni other than oxides and halides in our tests, it told rightly whether a magnet has a net moment or is an antiferromagnet in 82 of 96, made strong magnets' net moments 14% too large on average, and gave moments to 13 of 22 that have no magnetic order. Its competing phases and elements may have used any of our builds. Put on one zero, their energies agreed within 0.13 meV per atom in nine of ten, but about one magnetic run in fifty ended in another state."}, "notes": ["The moments are spins alone, and a site's is that within a sphere whose radius is about 0.4 of its atom's shortest bond.", "r²SCAN puts the magnetic metals Cr, Fe and Co too low in energy beside many of their compounds, so one that has been made can seem unstable, most of all where that element is among its competing phases.", "Plain r²SCAN's moments in the antiferromagnetic metals that we tested were about right where the measured ones are large, but 1 to 2 μB too high where those are about 2 μB or less. Plain r²SCAN also gives moments, small or large, to many metals that have no magnetic order.", "In square sheets of Fe in tetrahedra, r²SCAN gives moments that are too large, and often a gap. Real crystals with such sheets are mostly metals, with smaller moments or, as in FeSe and LiFeAs, no magnetic order."], "caution": "Some of these results are doubtful; see the notes after them.", "values": {"magnetic_order": "antiferromagnetic", "kind_of_order_is_decided_in_this_method": true, "net_moment_μB_per_formula_unit": 0.0, "site_moments_μB": {"Fe": [2.9, -2.9], "As": [0.07, -0.07]}, "list_of_orders": [{"order": "the ground state's order (spins opposed in none of the Fe–Fe pairs at 2.72 Å and all at 6.56 Å)", "energy_meV_per_magnetic_atom": -12.6}, {"order": "spins opposed in none of the Fe–Fe pairs at 2.72 Å and half at 6.56 Å", "energy_meV_per_magnetic_atom": -6.4}, {"order": "parallel spins", "energy_meV_per_magnetic_atom": 0}, {"order": "spins opposed in 1/4 of the Fe–Fe pairs at 2.72 Å and none at 6.56 Å", "energy_meV_per_magnetic_atom": 202}, {"order": "spins opposed in all of the Fe–Fe pairs at 2.72 Å and none at 6.56 Å", "energy_meV_per_magnetic_atom": 565}]}, "structure": {"origin_choice": 2, "cell": {"a": 3.847, "c": 6.565}, "sites": [["Mg", "2c", 0.25, 0.25, 0.331], ["Fe", "2a", 0.75, 0.25, 0], ["As", "2c", 0.25, 0.25, 0.7417]], "relaxed_in": "r²SCAN", "starting_structure": "a calculated one from the Alexandria database"}, "ground_state": {"method": "r²SCAN", "program": "dft", "energy_above_hull_meV_per_atom": 54}, "notes_on_the_results": {"notes": ["By their coarse meshes of k-points, the list's energies can be several meV off.", "Spins are parallel out to 6.08 Å, and opposed in all of the Fe–Fe pairs at 6.56 Å and in all at 7.11 Å. The spins form alternating (001) layers, 6.6 Å apart.", "This is the lowest state found from 16 collinear starts. The list's distances and energies, per Fe, are from rougher runs with fewer k-points, on the structure relaxed from parallel spins. With the full k-points, and relaxed only where that promised a gain, this state lies 12.9 meV per Fe below parallel spins. Relaxing this order promised next to no gain, so its structure is the one to which the parallel start relaxed. The list leaves out further states, from +312 up."]}}